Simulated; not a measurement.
{"formula": "Si", "space_group": "Fd-3m", "property": "a dopant's or impurity's charge states, levels and formation energy", "of": {"defect": "In on Si's site"}, "series": ["Guests on Si's site in Si (Fd-3m)", "In on Si's site in different crystals"], "results": {"r²SCAN": {"method": {"name": "r²SCAN supercell at one k-point, searched from several starting structures in PBEsol, corrected for its size, and set against HSE06's band edges, with the energies of the states that are stable or nearly so from a larger supercell of 128 atoms at four k-points", "program": "VASP 6.6.1 for the supercells and the alignment of the band edges, and our DFT code for the host's permittivities, gap in HSE06 and competing phases, with our own scripts for the search, the relaxations and the size correction", "known_error": "As it's run here, 23 levels of single acceptors were 0.20 eV from measured ones on average, or 48% of their mean depth, and mostly too deep. It gave no value for 1 more, which may be the harder ones. The tests of the method as it's run here weren't blind: the calculation, and our rules for which values count, were refined after results on those cases had been seen, though nothing was fitted to them. With earlier builds and no larger supercell, a blind test missed our pass mark on 15 acceptors, whose depths were 0.20 eV from measured ones on average (75% of the mean depth), and mostly too large. Formation energies were checked only for 8 interstitial 3d metals in Si, and were 0.43 eV (16%) from measured ones on average, and mostly too low.", "formation_energies": "They are VASP's, all raised by 0.01 eV, which is our DFT code's difference from it on single points at a charge of −1, each with its own elements. That is because VASP's PAW files here are lighter."}, "values": {"host_band_gap_in_HSE06_eV": 1.14, "stable_charges": [0, -1], "further_charges_may_be_stable": true, "transition_levels": [{"charges": "0/-1", "above_valence_band_eV": 0.23, "below_conduction_band_eV": 0.91}], "formation_energy_with_fermi_level_at_valence_band_top_eV": {"0": 1.78, "-1": 2.01}, "formation_energy_with_fermi_level_in_mid_gap_eV": 1.44, "growth_for_these_energies": {"favours_the_defect": "most", "chemical_potentials_from_elements_at_0_K_eV": {"In": 0.0, "Si": 0.0}, "in_equilibrium_with": ["elemental In"]}, "unpaired_electrons": {"0": 1, "-1": 0}}, "bader_charges": {"method": "Bader's partition of r²SCAN's density in our DFT code, on VASP's structures and spins, in units of e. They are usually much smaller than formal charges.", "doubt": "For this defect, or for many in silicon, our DFT code warned of the partition, or left some electrons in basins without a nucleus. So all these charges may be far off.", "by_the_cell's_charge": {"0": {"guest": 0.26, "atom_that_it_replaces": 0.0, "nearest_neighbours": [{"element": "Si", "count": 4, "mean_charge": -0.06, "in_the_perfect_crystal": 0.0}]}, "−1": {"guest": 0.22, "atom_that_it_replaces": 0.0, "nearest_neighbours": [{"element": "Si", "count": 4, "mean_charge": 0.06, "in_the_perfect_crystal": 0.0}]}}}, "second_code": {"method": "Our DFT code repeated the stable states in r²SCAN as single points on VASP's structures and spins, with its own PAW files and its own energies of the elements. It then searched each for a lower electronic state, with the spin free and the atoms held. The structures, the band edges, any change in a larger supercell and any hydrogen-like estimate are taken from the first calculation, so those aren't checked.", "levels_above_valence_band": {"(0/−1)": {"VASP_eV": 0.23, "dft_eV": 0.23, "difference_as_percent_of_the_gap": -0.6}}, "formation_energy_from_the_elements_in_mid_gap": {"VASP_eV": 1.44, "dft_eV": 1.44, "difference_as_percent": 0.3}, "search_by_charge": {"0": "It found no state more than 0.05 eV lower.", "−1": "It found no state more than 0.05 eV lower."}}}, "HSE06": {"method": {"name": "HSE06 supercell at one k-point, with the atoms relaxed from where r²SCAN left them after a search in PBEsol, and corrected for its size, with r²SCAN's changes of energy in a larger supercell of 128 atoms at four k-points", "program": "Our DFT code, after the semilocal runs in VASP 6.6.1, with our own scripts for the search, the relaxations and the size correction", "known_error": "As it's run here, 22 levels of single acceptors were 0.12 eV from measured ones on average, or 29% of their mean depth. It gave no value for 2 more, which may be the harder ones. The tests of the method as it's run here weren't blind: the calculation, and our rules for which values count, were refined after results on those cases had been seen, though nothing was fitted to them."}, "values": {"host_band_gap_eV": 1.14, "stable_charges": [0, -1], "further_charges_may_be_stable": true, "transition_levels": [{"charges": "0/-1", "above_valence_band_eV": 0.33, "below_conduction_band_eV": 0.81, "doubt": "Its hole may be widely spread, which in so small a cell makes it too deep"}]}}, "DD-RSH-CAM": {"method": {"name": "DD-RSH-CAM supercell at one k-point, with the atoms relaxed from where r²SCAN left them after a search in PBEsol, and corrected for its size, with r²SCAN's changes of energy in a larger supercell of 128 atoms at four k-points", "program": "Our DFT code, after the semilocal runs in VASP 6.6.1, with our own scripts for the search, the relaxations and the size correction", "known_error": "As it's run here, 20 levels of single acceptors were 0.53 eV from measured ones on average, or 122% of their mean depth, and mostly too deep. We count that as a miss. It gave no value for 4 more, which may be the harder ones. The tests of the method as it's run here weren't blind: the calculation, and our rules for which values count, were refined after results on those cases had been seen, though nothing was fitted to them."}, "values": {"host_band_gap_eV": 1.09, "stable_charges": [0, -1], "further_charges_may_be_stable": true, "transition_levels": [{"charges": "0/-1", "above_valence_band_eV": 0.38, "below_conduction_band_eV": 0.7, "doubt": "Its hole may be widely spread, which in so small a cell makes it too deep"}]}}}, "formation_energy_from_the_elements_in_mid_gap": {"about": "The guest comes from its element at 0 K, and any atom that it replaces returns to its own, so no compound limits their chemical potentials. The Fermi level is in the middle of HSE06's gap, and each method has its own lowest charge there. The elements have r²SCAN's structures and magnetic orders in each method, but for weak moments and moves worth under 0.05 eV, and any change that r²SCAN found in a larger supercell is added in each. Unless it's noted otherwise, the r²SCAN and rev-vdW-DF2 values are VASP's, shifted by our DFT code's difference from it on single points in r²SCAN. The HSE06 value comes from the same code and supercells as its levels, with no dispersion forces. The rev-vdW-DF2 value comes from single points in VASP on r²SCAN's structures and spins, at each charge within 0.5 eV of the lowest in r²SCAN. HSE06's and rev-vdW-DF2's formation energies haven't been checked against measurements.", "r²SCAN": {"program": "VASP, shifted towards our DFT code", "charge": -1, "energy_eV": 1.44}, "HSE06": {"program": "our DFT code", "charge": -1, "energy_eV": 1.5, "by_charge_with_fermi_level_at_valence_band_top_eV": {"0": 1.74, "−1": 2.07}}, "rev-vdW-DF2": {"program": "VASP, shifted towards our DFT code", "charge": -1, "energy_eV": 1.57}, "agreement": {"on_the_sign": "they agree", "spread_eV": 0.13, "spread_as_percent_of_the_mean_size": 9}}, "explaining_quantities": {"about": "These are for the first supercell, and the charges that came out stable, except those whose energy is only an estimate. Each functional relaxes from the last one's structure, and stops once it's predicted to gain under 8 meV more (16 in r²SCAN, after its first step), so distances may be a few hundredths of an Å off its own minimum, or still the last one's. One k-point can split bonds that should be equal, by as much as 6% for a soft centre in a narrow gap, and so a splitting of that size doesn't show a real distortion. A guest's move off its site may be false too. Orbitals are Kohn–Sham ones at the supercell's one k-point, which misses the band edges, and count from that functional's own valence-band top with no correction for the cell's charge, so they aren't transition levels. The nearest atoms needn't all be bonded.", "host_band_edges_on_r²SCAN's_structure_with_the_mean_potentials_aligned": {"r²SCAN": {"valence_band_top_eV": 0.0, "conduction_band_bottom_eV": 0.79}, "HSE06": {"valence_band_top_eV": -0.26, "conduction_band_bottom_eV": 0.88}}, "host_static_permittivity_in_r²SCAN_principal_values": [11.7, 11.7, 11.7], "r²SCAN": {"moments_and_shares": "within VASP's atomic spheres", "nearest_atoms_of_the_replaced_atom_Å": {"Si": [2.35, 2.35, 2.36, 2.36]}, "by_charge": {"0": {"no_atom_moved_in_this_functional": true, "nearest_atoms_Å": {"Si": [2.55, 2.55]}, "guest_off_its_site_Å": 0.04, "largest_move_of_a_host_atom_Å": 0.18, "the_cell's_moment_μB": 1, "moment_on_the_guest_μB": 0.08, "highest_filled_orbital": {"eV": 0.06, "percent_on_the_guest": 12}, "lowest_empty_orbital": {"eV": 0.32, "percent_on_the_guest": 17}}, "-1": {"nearest_atoms_Å": {"Si": [2.48, 2.48, 2.48, 2.48]}, "guest_off_its_site_Å": 0.01, "largest_move_of_a_host_atom_Å": 0.13, "the_cell's_moment_μB": 0, "highest_filled_orbital": {"eV": 0.14, "percent_on_the_guest": 15}, "lowest_empty_orbital": {"eV": 1.22, "percent_on_the_guest": 2}}}}, "HSE06": {"moments_and_shares": "Hirshfeld's and Voronoi's, in our DFT code", "nearest_atoms_of_the_replaced_atom_Å": {"Si": [2.35, 2.35, 2.36, 2.36]}, "by_charge": {"0": {"nearest_atoms_Å": {"Si": [2.48, 2.48, 2.56, 2.56]}, "guest_off_its_site_Å": 0.05, "largest_move_of_a_host_atom_Å": 0.18, "the_cell's_moment_μB": 1, "moment_on_the_guest_μB": 0.14, "highest_filled_orbital": {"eV": 0.0, "percent_on_the_guest": 7}, "lowest_empty_orbital": {"eV": 0.58, "percent_on_the_guest": 12}}, "-1": {"nearest_atoms_Å": {"Si": [2.49, 2.49]}, "guest_off_its_site_Å": 0.01, "largest_move_of_a_host_atom_Å": 0.14, "the_cell's_moment_μB": 0, "highest_filled_orbital": {"eV": 0.11, "percent_on_the_guest": 10}, "lowest_empty_orbital": {"eV": 1.59, "percent_on_the_guest": 1}}}}, "DD-RSH-CAM": {"moments_and_shares": "Hirshfeld's and Voronoi's, in our DFT code", "nearest_atoms_of_the_replaced_atom_Å": {"Si": [2.35, 2.35, 2.36, 2.36]}, "by_charge": {"0": {"no_atom_moved_in_this_functional": true, "nearest_atoms_Å": {"Si": [2.55, 2.55]}, "guest_off_its_site_Å": 0.04, "largest_move_of_a_host_atom_Å": 0.18, "the_cell's_moment_μB": 1, "moment_on_the_guest_μB": 0.13, "highest_filled_orbital": {"eV": 0.02, "percent_on_the_guest": 7}, "lowest_empty_orbital": {"eV": 0.61, "percent_on_the_guest": 11}}, "-1": {"nearest_atoms_Å": {"Si": [2.51, 2.51, 2.51, 2.51]}, "guest_off_its_site_Å": 0.01, "largest_move_of_a_host_atom_Å": 0.16, "the_cell's_moment_μB": 0, "highest_filled_orbital": {"eV": 0.14, "percent_on_the_guest": 10}, "lowest_empty_orbital": {"eV": 1.52, "percent_on_the_guest": 1}}}}}, "structure": {"host": {"relaxed_in": "r²SCAN", "relaxed_by": "our DFT code", "origin_choice": 2, "cell": {"a": 5.444}, "sites": [["Si", "8a", 0.125, 0.125, 0.125]], "starting_structure": "a measured one from the Crystallography Open Database"}, "defect_in_r²SCAN": {"supercell_vectors_Å": [[8.167, -8.167, 0.0], [8.167, 0.0, 8.167], [0.0, -8.167, 8.167]], "the_16_nearest_atoms_from_the_guest_by_charge_Å": {"0": [["Si", -1.46, -1.46, -1.41], ["Si", 1.46, 1.46, -1.41], ["Si", -1.45, 1.45, 1.53], ["Si", 1.45, -1.45, 1.53], ["Si", 0.02, 2.74, -2.71], ["Si", 2.74, 0.02, -2.71], ["Si", -0.02, -2.74, -2.71], ["Si", -2.74, -0.02, -2.71], ["Si", 2.73, -2.72, 0.03], ["Si", -2.73, 2.72, 0.03], ["Si", 2.74, 2.74, 0.03], ["Si", -2.74, -2.74, 0.02], ["Si", -0.01, -2.74, 2.78], ["Si", -2.74, -0.01, 2.78], ["Si", 2.74, 0.01, 2.78], ["Si", 0.01, 2.74, 2.78]], "-1": [["Si", -1.43, 1.43, 1.43], ["Si", 1.43, -1.43, 1.43], ["Si", -1.44, -1.44, -1.43], ["Si", 1.44, 1.43, -1.43], ["Si", 0.02, 2.73, -2.72], ["Si", 2.73, 0.02, -2.72], ["Si", 2.73, 2.73, 0.0], ["Si", -2.74, -0.02, -2.72], ["Si", -0.02, -2.74, -2.72], ["Si", -2.73, -2.73, -0.01], ["Si", 2.73, -0.02, 2.74], ["Si", -2.74, 2.73, 0.03], ["Si", -0.02, 2.73, 2.74], ["Si", 0.02, -2.73, 2.74], ["Si", 2.73, -2.74, 0.03], ["Si", -2.73, 0.02, 2.74]]}}}, "notes": {"on all the methods": ["Charges from +3 to −1 were calculated, in a supercell of 54 atoms whose images lie 11.5 Å apart. There, at one mean-value k-point, away from Γ, VASP relaxed 27 defect structures with PBEsol, and then, with r²SCAN, the best at each charge that the defect held. A relaxation stops, often at its first step in the second functional, once it is predicted to gain under 4 meV more in the first or 8 meV in the second (16 after its first step), and that gain is counted. One that runs out of steps may have up to 50 meV left. The size correction (after Kumagai and Oba) uses a static permittivity of 11.7. Of the structures in PBEsol, 12 began from random distortions, at charges of +1, 0 and −1. Where PBEsol left other forms near the best there, the lowest few were relaxed in r²SCAN too. That stage found no clearly lower state that is counted.", "Only the nearest neighbours are listed, so longer bonds may be left out.", "Every value leaves out spin–orbit coupling, which in r²SCAN narrows the host's gap by 0.02 eV (2%).", "The host was relaxed with its symmetry kept. On a coarser k-mesh that both codes took, VASP's gap with the supercell's PAW files differs from our DFT code's in HSE06 by +0.010 eV (+0.9%), and in DD-RSH-CAM by +0.034 eV (+3.1%).", "DD-RSH-CAM's share of exact exchange comes from the electronic permittivity in r²SCAN, and wasn't made self-consistent. Fitted to the screening in the random-phase approximation on r²SCAN's bands, its inverse range is 1.23 Å⁻¹.", "The search can still miss a lower structure. In 91 settled defects of a random sample, twelve further random starting structures at each charge that they held lowered the least energy at some Fermi level by over 0.1 eV in 11, in r²SCAN's first supercell. The median of those falls was 0.4 eV (17% of the gap), and the largest 1.9 eV. Counting unstable charges too, 27 of 424 states fell by over 0.1 eV. This record's values include no such further random structures.", "To scale any error here, 0.1 eV is 8.8% of this crystal's gap in HSE06. The tests and other runs of ours that the methods' notes cite mostly used earlier builds of the programs."], "on r²SCAN": ["Aligned by the mean electrostatic potential, HSE06's valence-band top lies 0.26 eV below r²SCAN's, and its conduction-band bottom 0.09 eV above r²SCAN's, whose gap is 0.79 eV with the supercell's settings. Unless it is said below, a deep level stays put while those edges move, so its depth changes by that edge's shift.", "With r²SCAN, VASP also relaxed the states that are stable or nearly so in a larger supercell, of 128 atoms whose images lie 15.4 Å apart, and corrected them likewise. That changed their energies by 0.00 eV at 0 and −0.11 eV at −1. In that cell they and the perfect crystal were last relaxed with four k-points in place of one, which by itself changed their energies by up to 0.01 eV, except that a state with a trapped or a widely spread carrier kept one, and takes that change from a state without it. The results include those changes, while the structures and the relaxation that follows a capture are the first cell's. Any other charge takes the change of the nearest one that was repeated. Counting from the valence-band top, the first cell alone gave (0/−1) at 0.34 eV. A still larger cell might move (0/−1) and the formation energy by up to as much again, either way.", "At a charge of 0 the hole has a wide orbital made of the band's own states, so that hole's energy is counted from the valence-band top, and moves with it from r²SCAN to HSE06.", "At a charge of −1, it has 4 Si at 2.48 Å, where Si had 4 Si at 2.36 Å. At a charge of 0, with one unpaired electron and 51% of the atoms' spin on one In and three Si, it has 4 Si at 2.50 to 2.55 Å, where Si had 4 Si at 2.36 Å.", "The following capture's numbers are only for information, and aren't settled, since a carrier has a wide orbital, which so small a cell confines. At a charge of 0 the defect can capture an electron from the conduction-band bottom, which frees 0.91 eV. The atoms then move, by 0.9 amu^½ Å in mass-weighted distance, and give 0.12 eV to phonons, so the emission peaks at 0.79 eV. By the forces that set off that motion, the phonons' mean energy is 47 meV, and so the Huang–Rhys factor is 2.5. That makes the band 0.18 eV wide at half its height in the cold, and 0.21 eV at 300 K. The two states' parabolas cross 1.3 eV up, which is the classical barrier to capture without light. Any error in HSE06's gap passes into these energies.", "These further numbers aren't settled. A state at a charge of +1 isn't counted, since a carrier is too loosely held for this method to be trusted on its energy. If it is counted, then by r²SCAN's own states, at +3, +2, +1, 0 and −1, (+1/0) lies 0.03 eV above the valence-band top. A carrier in a wide orbital is counted from its band edge there, and moves with it from r²SCAN to HSE06. The energy of so spread a hole depends on the cell. At its one k-point, the perfect crystal's highest filled level lies 0.16 eV below the valence-band top.", "With the Fermi level at the valence-band top, the formation energy is 3.31 eV at a charge of +3 and 2.37 eV at +2. By these runs those charges are never stable, and in a larger cell the defect may not keep them.", "The chemical potentials rest on energies at 0 K in r²SCAN, by our DFT code, of the elements, the host and any competing phases, each relaxed within its symmetry and searched for lower magnetic states in small cells. Those phases were picked from lists of known and predicted crystals by earlier calculations and learned potentials' estimates, so one may have been missed. Unmeasured cells that seem to be only the host with a little of the guest weren't counted."], "on HSE06": ["Our DFT code then relaxed the perfect cell and five of the defect's structures in HSE06, on the same lattice. The perfect cell's atoms hardly moved. The valence-band top is the perfect cell's highest level, moved by HSE06's step from its k-point to the true top, and the gap of 1.1 eV is HSE06's by our DFT code.", "A carrier that is widely spread in r²SCAN isn't shown to be localised in the hybrid. In so small a cell such a hole's exchange with itself and the size correction tend to make its level too deep, and it may really be shallow.", "At each structure's end our DFT code searched for a lower electronic state, with the net spin free. The atoms were held in that search, so it can miss a state that is lower only once they have moved. For the states that count it found none more than 0.03 eV lower.", "With r²SCAN, VASP also relaxed the states that are stable or nearly so in a larger supercell, of 128 atoms whose images lie 15.4 Å apart, and corrected them likewise. That changed their energies by 0.00 eV at 0 and −0.11 eV at −1. In that cell they and the perfect crystal were last relaxed with four k-points in place of one, which by itself changed their energies by up to 0.01 eV, except that a state with a trapped or a widely spread carrier kept one, and takes that change from a state without it. HSE06 wasn't run in that cell, and its energies at those charges are given the same changes. A still larger cell might move a level by up to as much again, either way. Any other charge takes the change of the nearest one that was repeated.", "As the Fermi level rises through the gap, the defect's charge goes from 0 to −1. (0/−1) lies 0.33 eV above the valence-band top and 0.81 eV below the conduction-band bottom. No positive state was found to be stable in the gap (though the crossing (+2/0) lies only 0.19 eV inside the valence band).", "Counting from the valence-band top, the study from r²SCAN's energies, in the same gap, has (0/−1) at 0.24 eV.", "At a charge of −1, it has 4 Si at 2.50 Å, where Si had 4 Si at 2.36 Å. At a charge of 0, with one unpaired electron and 63% of the atoms' spin on five Si and one In, it has 4 Si at 2.48 to 2.56 Å, where Si had 4 Si at 2.36 Å.", "The defect's own relaxation in HSE06 gained 0.03 eV at +3, 0.01 eV at +2, 0.01 eV at 0 and 0.00 eV at −1.", "The following capture's numbers are only for information, and aren't settled, since a carrier has a wide orbital, which so small a cell confines. At a charge of 0 the defect can capture an electron from the conduction-band bottom, which frees 0.81 eV. The atoms then move, by 0.9 amu^½ Å in mass-weighted distance, and give 0.15 eV to phonons, so the emission peaks at 0.66 eV. By the forces that set off that motion, the phonons' mean energy is 47 meV, and so the Huang–Rhys factor is 3.1. That makes the band 0.20 eV wide at half its height in the cold, and 0.23 eV at 300 K. The two states' parabolas cross 0.75 eV up, which is the classical barrier to capture without light. Any error in HSE06's gap passes into these energies.", "These further numbers aren't settled. A state at a charge of +1 isn't counted, since a carrier is held only weakly or loosely, and a distortion that wasn't calculated might trap it. If it is counted, then by HSE06's own states, at +3, +2, +1, 0 and −1, (+1/0) lies 0.10 eV above the valence-band top. The energy of so spread a hole depends on the cell. At its one k-point, the perfect crystal's highest filled level lies 0.23 eV below the valence-band top, and the hole gains up to 0.12 eV by exchange with itself."], "on DD-RSH-CAM": ["Our DFT code then relaxed the perfect cell and five of the defect's structures in DD-RSH-CAM, on the same lattice. The perfect cell's atoms hardly moved. The valence-band top is the perfect cell's highest level, moved by DD-RSH-CAM's step from its k-point to the true top, and the gap of 1.1 eV is DD-RSH-CAM's by our DFT code. DD-RSH-CAM's share of exact exchange falls from 100% at short range to 8% at long range, which is the inverse of the crystal's electronic permittivity, and is half way between at 0.4 Å.", "A carrier is widely spread in the hybrid. In so small a cell such a hole's exchange with itself and the size correction tend to make its level too deep, and it may really be shallow.", "At each structure's end our DFT code searched for a lower electronic state, with the net spin free. The atoms were held in that search, so it can miss a state that is lower only once they have moved. For the states that count it found none more than 0.03 eV lower.", "With r²SCAN, VASP also relaxed the states that are stable or nearly so in a larger supercell, of 128 atoms whose images lie 15.4 Å apart, and corrected them likewise. That changed their energies by 0.00 eV at 0 and −0.11 eV at −1. In that cell they and the perfect crystal were last relaxed with four k-points in place of one, which by itself changed their energies by up to 0.01 eV, except that a state with a trapped or a widely spread carrier kept one, and takes that change from a state without it. DD-RSH-CAM wasn't run in that cell, and its energies at those charges are given the same changes. A still larger cell might move a level by up to as much again, either way. Any other charge takes the change of the nearest one that was repeated.", "As the Fermi level rises through the gap, the defect's charge goes from 0 to −1. (0/−1) lies 0.38 eV above the valence-band top and 0.70 eV below the conduction-band bottom. No positive state was found to be stable in the gap (though the crossing (+2/0) lies only 0.13 eV inside the valence band).", "Counting from the valence-band top, the study from r²SCAN's energies, in HSE06's gap of 1.1 eV, has (0/−1) at 0.24 eV. That puts (0/−1) 0.91 eV below HSE06's conduction-band bottom.", "At a charge of −1, it has 4 Si at 2.51 Å, where Si had 4 Si at 2.36 Å. At a charge of 0, with one unpaired electron and 58% of the atoms' spin on five Si and one In, it has 4 Si at 2.50 to 2.55 Å, where Si had 4 Si at 2.36 Å.", "The defect's own relaxation in DD-RSH-CAM gained 0.02 eV at +3, 0.01 eV at +2, 0.00 eV at 0 and 0.01 eV at −1. At a charge of 0 a carrier has a wide orbital, which in so small a cell gains up to 0.16 eV too much by exchange with itself, so it may be bound that much less.", "The following capture's numbers are only for information, and aren't settled, since a carrier has a wide orbital, which so small a cell confines. At a charge of 0 the defect can capture an electron from the conduction-band bottom, which frees 0.70 eV. The atoms then move, by 0.7 amu^½ Å in mass-weighted distance, and give 0.11 eV to phonons, so the emission peaks at 0.60 eV. By the forces that set off that motion, the phonons' mean energy is 50 meV, and so the Huang–Rhys factor is 2.1. That makes the band 0.17 eV wide at half its height in the cold, and 0.20 eV at 300 K. The two states' parabolas cross 0.85 eV up, which is the classical barrier to capture without light. Any error in DD-RSH-CAM's gap passes into these energies.", "These further numbers aren't settled. A state at a charge of +1 isn't counted, since a carrier is held only weakly or loosely, and a distortion that wasn't calculated might trap it. If it is counted, then by DD-RSH-CAM's own states, at +3, +2, +1, 0 and −1, (+1/0) lies 0.17 eV above the valence-band top. The energy of so spread a hole depends on the cell. At its one k-point, the perfect crystal's highest filled level lies 0.21 eV below the valence-band top, and the hole gains up to 0.16 eV by exchange with itself."]}, "run_times": ["HSE06 single point, with a search for lower states, in our DFT code, 2 runs (54 atoms): 9 to 11 s each on one H100.", "HSE06 relaxation, with a search for lower states, in our DFT code, 2 runs (54 atoms): 13 to 17 s each on one H200.", "HSE06 band edges of the host in our DFT code (2 atoms): 4 s on 16 vCPUs (AMD EPYC).", "HSE06 relaxation, with a search for lower states, in our DFT code, 2 runs (54 atoms): 86 to 210 s each on 8 vCPUs (AMD EPYC).", "HSE06 relaxation, with a search for lower states, in our DFT code, 2 runs (54 atoms): 17 to 20 s each on one H100.", "DD-RSH-CAM single point, with a search for lower states, in our DFT code (54 atoms): 16 s on one H100.", "DD-RSH-CAM relaxation, with a search for lower states, in our DFT code, 2 runs (54 atoms): 11 to 19 s each on one H100.", "DD-RSH-CAM band edges of the host in our DFT code (2 atoms): 5 s on 16 vCPUs (AMD EPYC).", "DD-RSH-CAM relaxation, with a search for lower states, in our DFT code, 2 runs (54 atoms): 98 to 547 s each on 8 vCPUs (AMD EPYC, Intel Xeon).", "DD-RSH-CAM relaxation, with a search for lower states, in our DFT code, 2 runs (54 atoms): 19 to 28 s each on one H200.", "DD-RSH-CAM single point, with a search for lower states, in our DFT code (54 atoms): 10 s on one H200.", "HSE06 single point of a reference in our DFT code, 2 runs (1 to 2 atoms): 7 to 15 s each on 8 vCPUs (AMD EPYC).", "r²SCAN single point, with a search for lower states, in our DFT code, 3 runs (54 atoms): 22 to 44 s each on 8 vCPUs (AMD EPYC).", "r²SCAN single point of a reference in our DFT code, 2 runs (1 to 2 atoms): 2 to 4 s each on 8 vCPUs (AMD EPYC)."]}